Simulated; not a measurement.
{"formula": "CuAlO2", "space_group": "P6_3/mmc", "property": "point defect", "of": {"defect": "Cu on Al's site"}, "method": {"name": "r²SCAN supercell at one k-point, searched from several starting structures in PBEsol, relaxed in VASP, given its energies by single points in our DFT code, corrected for its size, and set against HSE06's band edges", "program": "VASP 6.6.1 for the supercells' structures, with our DFT code for their energies, our DFT code for the band edges and the permittivity, and pydefect 0.10.1 for the correction", "known_error": "This sort of defect wasn't checked systematically, but donors' levels deeper than 0.1 eV were 0.4 eV from measured ones on average, and anion vacancies' 0.6 eV; formation energies were 0.5 eV off for Schottky and Frenkel pairs, nearly all in halides, and a like calculation of neutral oxygen vacancies was 0.8 eV off. All those tests but the oxygen vacancies' had VASP's energies for the supercells, and not our DFT code's. The cells weren't relaxed again in our DFT code, which would usually change the energies only slightly."}, "notes": ["Charges from 0 to −4 were calculated, in a supercell of 96 atoms whose images lie 9.9 Å apart. There, at one mean-value k-point, away from Γ, VASP relaxed 19 defect structures with PBEsol, and then, with r²SCAN, the best at each charge that the defect held. A relaxation stops, often at its first step in the second functional, once it is predicted to gain under 4 meV more in the first or 8 meV in the second, and that gain is counted. One that runs out of steps may have up to 50 meV left. The size correction (after Kumagai and Oba) uses a static permittivity of 6.7 to 10.2 by axis.", "Each charge's spin was chosen at a k-point that splits degenerate levels, and in PBEsol unless another came close there, so a higher one may be the true one. Only the nearest neighbours are listed, so longer bonds may be left out. HSE06 often makes so wide a gap too narrow, by a few tenths of an eV or, in the widest, by over 2 eV, so levels may lie further from one edge or both than is given, and one just inside the true gap may be missed. The edges' error also passes into the formation energies of charged states, and of those with a shallow or localised carrier.", "The remaining notes are on the crystal's structure and ground state.", "r²SCAN puts Cu's and Ag's filled d levels too high, so such a compound's gap is typically 0.8 to 1.5 eV too narrow, and can close."], "caution": "Some of these results are doubtful; see the notes after them.", "structure": {"cell": {"a": 2.845, "c": 11.295}, "sites": [["Cu", "2c", "1/3", "2/3", 0.25], ["Al", "2a", 0, 0, 0], ["O", "4f", "1/3", "2/3", 0.0853]], "relaxed_in": "r²SCAN", "starting_structure": "a measured one from the Crystallography Open Database"}, "values": {"host_band_gap_eV": 3.49, "stable_charges": null, "transition_levels": [{"charges": "0/-1", "above_valence_band_eV": null, "below_conduction_band_eV": null}, {"charges": "-1/-2", "above_valence_band_eV": 2.92, "below_conduction_band_eV": 0.58}], "formation_energy_with_fermi_level_at_valence_band_top_eV": {"0": null, "-1": 1.88, "-2": 4.8}, "formation_energy_with_fermi_level_in_mid_gap_eV": 0.14, "growth_for_these_energies": {"favours_the_defect": "most", "chemical_potentials_from_elements_at_0_K_eV": {"Cu": 0.0, "Al": -6.07}, "in_equilibrium_with": ["solid CuO from the Materials Project"]}, "opposite_growth": {"chemical_potentials_from_elements_at_0_K_eV": {"Cu": 0.0, "Al": -5.64}, "in_equilibrium_with": ["elemental Cu", "solid Al₂O₃ from the Materials Project"], "adds_to_formation_energy_eV": 0.43}, "unpaired_electrons": {"0": 2, "-1": 1, "-2": 0}}, "ground_state": {"method": "r²SCAN", "program": "our DFT code", "energy_above_hull_meV_per_atom": 0, "magnetic_order": "none"}, "notes_on_the_results": {"notes": ["Aligned by the mean electrostatic potential, HSE06's valence-band top lies 0.86 eV below r²SCAN's, and its conduction-band bottom 0.35 eV above r²SCAN's, whose gap is 2.28 eV with the supercell's settings. Unless it is said below, a deep level stays put while those edges move, so its depth changes by that edge's shift.", "The formation energies and levels are from single points in our DFT code with r²SCAN, at the same k-point, on the structures that VASP relaxed: the perfect cell's and the defect's at charges of 0, −1 and −2. The elements' energies are our DFT code's too, as the chemical potentials are. The structures, the spins, the orbitals that decide which states count and the relaxation that follows a capture are VASP's. So are r²SCAN's own gap and band edges above.", "At a charge of −2, it has 3 O at 1.94 Å, where Al had 6 O at 1.90 Å (of which 3 O are now 2.68 Å away), and lies 1.0 Å off the site. At a charge of −1, with one unpaired electron and 65% of the atoms' spin on one Cu, it has 6 O at 1.99 to 2.14 Å, where Al had 6 O at 1.90 Å. At a charge of 0, with two unpaired electrons and 41% of the atoms' spin on one Cu, it has 6 O at 2.00 Å, where Al had 6 O at 1.90 Å.", "The following capture's numbers are only for information, and aren't settled, since the energy of one of its two charges isn't. At a charge of 0 the defect can capture an electron from the conduction-band bottom, which frees 2.02 eV. The atoms then move, by 1.3 amu^½ Å in mass-weighted distance, and give 0.35 eV to phonons, so the emission peaks at 1.67 eV. Of that relaxation, 0.11 eV is the correction for the cell's size, mostly for the ions' polarisation beyond it. The motion and its forces are only those within the cell. By the forces that set off that motion, the phonons' mean energy is 62 meV. That makes the band 0.35 eV wide at half its height in the cold, and 0.38 eV at 300 K. The classical barrier to capture and the Huang–Rhys factor are too sensitive to the small forces that were left on the initial structure to be given. Any error in HSE06's gap passes into these energies. Stiff modes rule the phonons' mean energy, so a Huang–Rhys factor made from it would be a lower bound. This isn't the light of a transition within Cu's own d or f shells, which wasn't calculated. In our tests in GaN, this method's emission peaks were 0.15 to 0.9 eV too low.", "Where Cu has a partly filled d or f shell, its levels are less sure, since r²SCAN misplaces such a shell. No run was made at a positive charge, since the search stops where PBEsol shows no level of the defect's own for more holes, so such a state isn't ruled out.", "This method gives each carrier all of its band edge's move from r²SCAN to HSE06, or none of it, though a carrier may really take a part. Carriers that several atoms near the defect share are given none, which may leave the calculated state too low at a charge of 0. So the energy at a charge of 0 turns on that, and isn't settled. That leaves the list of stable charges and the level (0/−1) unsettled.", "These numbers aren't settled, and are only for information. The charges that came out stable are 0, −1 and −2. With the Fermi level at the valence-band top, the formation energy came out at 0.41 eV at a charge of 0. Counted from the valence-band top, the runs put the level (0/−1) at 1.47 eV.", "O₂ is taken as no richer than at 1000 K and 1 bar, and all else is at 0 K. With the Fermi level less than 1.61 eV below the conduction-band bottom its energy is below zero, so it would form until it had pushed the Fermi level back."]}, "run_times": {"this_property": ["Our DFT code, r²SCAN single point, 5 runs: from 3 s (8 atoms, 128 k-points) to 58 s (96 atoms, 1 k-point, spin-polarised, charged cell) on 4 vCPUs, summing to 3.0 min.", "Our DFT code, HSE06 single point with band energies (8 atoms, 128 k-points, bands at 4 k-points): 19 s on 16 vCPUs (Intel Xeon).", "Our DFT code, r²SCAN single point with band energies (8 atoms, 300 k-points, bands at 4 k-points): 5 s on 4 vCPUs (Intel Xeon 6975P-C).", "Our DFT code, r²SCAN DFPT Γ-point phonons, permittivity and Born charges with their ground state (8 atoms, 300 k-points, further k-points of its own for the field's response): 28 s on 4 vCPUs (AMD EPYC 9R45).", "pydefect, finite-size charge corrections, 18 runs: 2 to 3 s each on 4 vCPUs, summing to 42 s.", "Its runs, timed or not, include those on the perfect crystal, and any on an element, but not those behind its hull of competing phases."]}}